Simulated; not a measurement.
{"formula": "BaCaGe", "space_group": "Pnma", "property": "spin–orbit splittings at the band edges", "method": {"name": "r²SCAN with spin–orbit coupling", "program": "dft", "known_error": "In our tests on 11 semiconductors with no atom heavier than tellurium, r²SCAN's split-off energies were typically 5% under the measured ones (in Carrier and Wei, arXiv:cond-mat/0403409), while its gaps are usually too narrow, and its spin splittings have had only one test against measurement (Sakano et al., arXiv:1205.3005)."}, "notes": ["The bands, and so the gap, were made self-consistent with spin–orbit coupling, with no atom moved.", "The crystal has an inversion, which with time reversal keeps every level twofold, so no band's spins are split."], "caution": "The crystal's structure or ground state is in some doubt; see the notes after the results.", "values": {"r²SCAN_gap_without_the_coupling_eV": 0.47, "r²SCAN_gap_with_the_coupling_eV": 0.47, "valence_top_at": "Γ", "conduction_bottom_at": "Γ", "valence_spin_splitting_meV": 0, "valence_spin_splitting_coefficient_α_eV_Å": 0, "conduction_spin_splitting_meV": 0, "conduction_spin_splitting_coefficient_α_eV_Å": 0}, "structure": {"cell": {"a": 8.601, "b": 5.092, "c": 9.135}, "sites": [["Ba", "4c", 0.0276, 0.25, 0.1765], ["Ca", "4c", 0.1419, 0.25, 0.5759], ["Ge", "4c", 0.2827, 0.25, 0.8931]], "relaxed_in": "r²SCAN", "starting_structure": "a calculated one from the Materials Project"}, "ground_state": {"method": "r²SCAN", "program": "dft", "energy_above_hull_meV_per_atom": 0, "magnetic_order": "none"}, "notes_on_the_results": {"notes": ["Without the coupling, neither edge is a threefold level that lies clear of the other bands, so no split-off energy is given.", "The remaining notes are on the crystal's structure and ground state.", "In r²SCAN, a gap as narrow as this crystal's is often half the real one, or less."]}, "run_times": {"this_property": ["r²SCAN+SOC single point with band energies (12 atoms, 54 k-points, with a search for the band edges): 6.0 min on 16 vCPUs (AMD EPYC)."]}}